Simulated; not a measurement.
{"formula": "Ca11GaSb9", "space_group": "Iba2", "property": "electric field gradients and quadrupole couplings", "method": {"name": "r²SCAN+rVV10", "program": "dft", "known_error": "In our tests on 74 crystals, 83 quadrupole couplings of various elements lay typically 10% from the measured ones, and within 25% four times in five, though small ones can be far off."}, "notes": ["The gradients are for atoms at rest. Vzz is the tensor's principal value of largest size. A coupling is the size of eQVzz/h, for the isotope's tabulated quadrupole moment Q (Stone, IAEA, INDC(NDS)-0833, 2021). A site's number counts its element's sites in the structure's order.", "Spin–orbit coupling is left out, which can move the gradients at and beside Sb. In our tests it moved some heavy elements' by next to nothing, and Bi's in Bi₂Se₃ by over half.", "The remaining notes are on the crystal's structure and ground state.", "Without spin–orbit coupling, a narrow gap in r²SCAN+rVV10 of a compound of Sb, Te, Hg or Tl can be too wide as well as too narrow.", "With spin–orbit coupling a gap in r²SCAN+rVV10 is usually too narrow, so it needn't be nearer the real one than the gap without."], "caution": "Some of these results are doubtful; see the notes after them.", "structure": {"cell": {"a": 11.781, "b": 12.422, "c": 16.697}, "sites": [["Ca", "4a", 0, 0, 0], ["Ca", "8c", 0.0719, 0.2764, 0.0204], ["Ca", "8c", 0.0911, 0.2729, 0.3386], ["Ca", "8c", 0.1587, 0.1725, 0.6801], ["Ca", "8c", 0.1831, 0.4417, 0.8079], ["Ca", "8c", 0.183, 0.4474, 0.5517], ["Ga", "4a", 0, 0, 0.2846], ["Sb", "4b", 0, 0.5, 0.4284], ["Sb", "8c", 0.0356, 0.3905, 0.1822], ["Sb", "8c", 0.1307, 0.114, 0.177], ["Sb", "8c", 0.1445, 0.1367, 0.8674], ["Sb", "8c", 0.1773, 0.1784, 0.4978]], "relaxed_in": "r²SCAN+rVV10", "starting_structure": "a calculated one from the Materials Project"}, "values": {"sites": {"Ca1": {"Vzz_1e21_V_per_m2": -4.14, "asymmetry": 0.05, "isotope": "43Ca", "quadrupole_coupling_size_MHz": 4.08, "highest_NQR_line_MHz": 0.875}, "Ca2": {"Vzz_1e21_V_per_m2": 2.14, "asymmetry": 0.5, "isotope": "43Ca", "quadrupole_coupling_size_MHz": 2.11, "highest_NQR_line_MHz": 0.441}, "Ca3": {"Vzz_1e21_V_per_m2": -2.89, "asymmetry": 0.2, "isotope": "43Ca", "quadrupole_coupling_size_MHz": 2.85, "highest_NQR_line_MHz": 0.609}, "Ca4": {"Vzz_1e21_V_per_m2": -3.05, "asymmetry": 0.03, "isotope": "43Ca", "quadrupole_coupling_size_MHz": 3.01, "highest_NQR_line_MHz": 0.644}, "Ca5": {"Vzz_1e21_V_per_m2": -3.19, "asymmetry": 0.53, "isotope": "43Ca", "quadrupole_coupling_size_MHz": 3.14, "highest_NQR_line_MHz": 0.654}, "Ca6": {"Vzz_1e21_V_per_m2": -2.72, "asymmetry": 0.67, "isotope": "43Ca", "quadrupole_coupling_size_MHz": 2.68, "highest_NQR_line_MHz": 0.547}, "Ga": {"Vzz_1e21_V_per_m2": -3.26, "asymmetry": 0.97, "isotope": "69Ga", "quadrupole_coupling_size_MHz": 13.5, "highest_NQR_line_MHz": 7.71}, "Sb1": {"Vzz_1e21_V_per_m2": 10.4, "asymmetry": 0.02, "Vzz_axis": "at 80° to its shortest bond (to Ca)", "isotope": "121Sb", "quadrupole_coupling_size_MHz": 136, "highest_NQR_line_MHz": 40.9}, "Sb2": {"Vzz_1e21_V_per_m2": 32.8, "asymmetry": 0.63, "Vzz_axis": "towards a neighbouring Sb", "isotope": "121Sb", "quadrupole_coupling_size_MHz": 431, "highest_NQR_line_MHz": 121}, "Sb3": {"Vzz_1e21_V_per_m2": 15.9, "asymmetry": 0.43, "Vzz_axis": "towards a neighbouring Ga", "isotope": "121Sb", "quadrupole_coupling_size_MHz": 208, "highest_NQR_line_MHz": 60.4}, "Sb4": {"Vzz_1e21_V_per_m2": 28.6, "asymmetry": 0.28, "Vzz_axis": "towards a neighbouring Ga", "isotope": "121Sb", "quadrupole_coupling_size_MHz": 375, "highest_NQR_line_MHz": 111}, "Sb5": {"Vzz_1e21_V_per_m2": -7.91, "asymmetry": 0.95, "Vzz_axis": "at 15° to its shortest bond (to Ca)", "isotope": "121Sb", "quadrupole_coupling_size_MHz": 104, "highest_NQR_line_MHz": 27.7}}}, "ground_state": {"method": "r²SCAN+rVV10", "program": "dft", "energy_above_hull_meV_per_atom": 0, "magnetic_order": "none"}, "notes_on_the_results": {"notes": ["By Löwdin's projections, Sb2's p orbital along the axis of Vzz holds 1.02 electrons, and the two across it 1.46 each on average; Sb3's p orbital along the axis of Vzz holds 1.17 electrons, and the two across it 1.42 each on average; Sb4's p orbital along the axis of Vzz holds 1.08 electrons, and the two across it 1.45 each on average. These counts move charge from anions to cations, so they compare only between sites with like neighbours, and to about 0.03 electron. In our tests such counts followed large changes of a gradient, but not always those of about 10%.", "Where the asymmetry is near 1, Vzz's sign and axis say little.", "The remaining notes are on the crystal's structure and ground state.", "The ground state's band edges weren't searched for again with spin–orbit coupling, so its gap with that may be too wide."]}, "run_times": {"this_property": ["r²SCAN+rVV10 single point with electric field gradients (42 atoms, 45 k-points): 40 s on 16 vCPUs (AMD EPYC).", "r²SCAN+rVV10 single point (42 atoms, 45 k-points): 3.2 min on 16 vCPUs (Intel Xeon).", "Together these used 62 vCPU-minutes."]}}